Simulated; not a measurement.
{"formula": "BiCuSCl2", "space_group": "Cmcm", "property": "large polarons", "method": {"name": "r²SCAN, by Fröhlich's model and Feynman's solution of it, from the band masses, the Born charges and the vibrations at Γ", "program": "dft", "known_error": "In our tests on six simple semiconductors and halides, the electrons' coupling lay within 20% of the value that follows from measurements in five (listed by Devreese, arXiv:cond-mat/0004497) and was half of it in CuCl (whose measured phonon we took from memory), and holes, edges of d or f bands and compounds of Pb, Bi or Po weren't tested."}, "notes": ["The values leave out spin–orbit coupling.", "The remaining notes are on the crystal's structure and ground state.", "r²SCAN binds monovalent Cu in halides too weakly against divalent Cu and the metal, by 0.3 to 0.5 eV for each Cu atom in our tests against measurement. So it makes the real CuCl, CuBr and CuI unstable, and halides with less Cu too stable.", "The ground state's two gaps alone don't show whether spin–orbit coupling has inverted the bands.", "r²SCAN puts Cu's and Ag's filled d levels too high, so such a compound's gap is typically 1 to 2 eV too narrow, and can close.", "With spin–orbit coupling a gap in r²SCAN is usually too narrow, unless the bands are inverted, so it needn't be nearer the real one than the gap without."], "caution": "Some of these results are doubtful; see the notes after them.", "values": {"electron_frohlich_coupling": null, "electron_polaron_binding_meV": null, "electron_polaron_mass_m_e": null, "hole_frohlich_coupling": null, "hole_polaron_binding_meV": null, "hole_polaron_mass_m_e": null, "mean_longitudinal_polar_phonon_meV": null}, "structure": {"cell": {"a": 4.04, "b": 12.805, "c": 8.482}, "sites": [["Bi", "4c", 0, 0.2971, 0.25], ["Cu", "4a", 0, 0, 0], ["S", "4c", 0, 0.9365, 0.25], ["Cl", "8f", 0, 0.3527, 0.5623]], "relaxed_in": "r²SCAN", "starting_structure": "a measured one from the Crystallography Open Database"}, "ground_state": {"method": "r²SCAN", "program": "dft", "energy_above_hull_meV_per_atom": 31, "magnetic_order": "none"}, "notes_on_the_results": {"notes": ["A vibration at Γ is imaginary, at 44i cm⁻¹, so the crystal would distort. That vibration's kinetic energy is 75% Cu and 21% Cl. The model can't be solved with that vibration. ε∞, which doesn't depend on the vibrations, is 7.73."]}, "run_times": {"this_property": ["r²SCAN DFPT Γ-point phonons, permittivity and Born charges with their ground state (10 atoms, 162 k-points, further k-points of its own for the field's response): 4.1 min on 4 vCPUs (AMD EPYC).", "r²SCAN single point with band energies, 3 runs (10 atoms, 120 k-points): from 11 s (bands at 10 k-points) to 15 s (bands at 56 k-points) on 4 vCPUs (AMD EPYC), summing to 38 s.", "Together these used 19 vCPU-minutes."]}}